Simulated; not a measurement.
{"formula": "CaScPt2", "space_group": "P4/mmm", "property": "Bader charges", "method": {"name": "r²SCAN, with Bader's analysis of the density", "program": "our DFT code", "known_error": "In our tests on over 100 crystals, our DFT code's and VASP's mean charges of an element differed by 0.01 e in the median, and by about 0.3 e at most, in perchlorates, where our DFT code's match a calculation with all the electrons."}, "notes": ["A Bader charge is not an oxidation state: in a salt it's usually smaller, and in an alloy it also counts how the atoms share the space.", "Our own script averages the atoms' charges, and gives any maximum of the density on a bond between two like atoms of a non-metal or metalloid to those atoms.", "Electrons between the atoms, as in an electride, count as an atom's unless the density has a maximum there.", "The values leave out spin–orbit coupling."], "values": {"mean_charges_e": {"Ca": 1.36, "Sc": 1.68, "Pt": -1.52}, "mean_basin_volumes_Å3": {"Ca": 12.9, "Sc": 9.9, "Pt": 27.2}}, "structure": {"cell": {"a": 3.325, "c": 6.985}, "sites": [["Ca", "1a", 0, 0, 0], ["Sc", "1b", 0, 0, 0.5], ["Pt", "2h", 0.5, 0.5, 0.284]], "relaxed_in": "r²SCAN", "starting_structure": "a calculated one from the Alexandria database"}, "ground_state": {"method": "r²SCAN", "program": "our DFT code", "energy_above_hull_meV_per_atom": 0, "magnetic_order": "none"}, "run_times": {"this_property": ["Our DFT code, r²SCAN single point with Bader charges (4 atoms, 2,700 k-points): 18 s on 4 vCPUs (AMD EPYC)."]}}